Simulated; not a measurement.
{"formula": "Sc4Ir5Zn", "space_group": "P4/mmm", "property": "Bader charges", "method": {"name": "r²SCAN, with Bader's analysis of the density", "program": "our DFT code", "known_error": "In our tests on over 100 crystals, our DFT code's and VASP's mean charges of an element differed by 0.01 e in the median, and by about 0.3 e at most, in perchlorates, where our DFT code's match a calculation with all the electrons."}, "notes": ["Sites are numbered by element in the order of the structure's list, and are given only where an element's atoms differ by 0.05 e or more.", "A Bader charge is not an oxidation state: in a salt it's usually smaller, and in an alloy it also counts how the atoms share the space.", "Our own script averages the atoms' charges, and gives any maximum of the density on a bond between two like atoms of a non-metal or metalloid to those atoms.", "Electrons between the atoms, as in an electride, count as an atom's unless the density has a maximum there.", "The values leave out spin–orbit coupling."], "structure": {"cell": {"a": 3.187, "c": 15.672}, "sites": [["Sc", "2g", 0, 0, 0.1037], ["Sc", "2g", 0, 0, 0.3109], ["Ir", "1c", 0.5, 0.5, 0], ["Ir", "2h", 0.5, 0.5, 0.2054], ["Ir", "2h", 0.5, 0.5, 0.4099], ["Zn", "1b", 0, 0, 0.5]], "relaxed_in": "r²SCAN", "starting_structure": "a calculated one from the Alexandria database"}, "values": {"mean_charges_e": {"Sc": 1.63, "Ir": -1.41, "Zn": 0.53}, "charges_of_unlike_sites_e": {"Ir1": -1.61, "Ir2": -1.59, "Ir3": -1.12}, "mean_basin_volumes_Å3": {"Sc": 9.3, "Ir": 22.3, "Zn": 10.4}}, "ground_state": {"method": "r²SCAN", "program": "our DFT code", "energy_above_hull_meV_per_atom": 0, "magnetic_order": "none"}, "run_times": {"this_property": ["Our DFT code, r²SCAN single point with Bader charges (10 atoms, 576 k-points): 29 s on 4 vCPUs (AMD EPYC)."]}}